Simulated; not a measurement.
{"formula": "K2SrCd2S4", "space_group": "C2/m", "property": "orbital make-up of the electronic states", "method": {"name": "r²SCAN+rVV10, with Löwdin's projections of the states", "program": "our DFT code", "known_error": "In our tests on 61 crystals, our DFT code and VASP agreed within 0.05 eV on a centre and 1 point on a share nine times in ten, but another choice of orbitals often changes a share by 10 to 60% of itself, and typically moves a centre by 0.1 eV, or by 0.3 for an early metal's d and 0.7 for a metal's p."}, "notes": ["Our DFT code projects the states on free atoms' orbitals, made orthogonal by Löwdin's method, and our own script averages over energy, so counts and shares are approximate.", "A shell's centre is the mean energy of the middle 80% of its filled states, over all its element's atoms, and its marks are the means around their 10% and 90% points. Its count includes its share of the bonds, so a formally empty shell has one too.", "In our tests against measurement (in arXiv:1505.05245 and arXiv:2007.11150), r²SCAN put the d states of Zn and Cd 1.6 to 3.2 eV too high.", "Energies are from the valence-band top, and states are counted down to −17 eV. A shell may have gaps between its marks, so its centre is a mean and needn't be a level. Weight in a distant band can pull a mark far out, and the centre too.", "The shares of the highest filled and the lowest empty state are means over any states that are degenerate with them. Those within 0.3 eV can differ, since a flatter band nearby can outweigh that state.", "The empty d shell of Sr is projected on for the shares, and not for the counts.", "The d shell of Sr is wide enough to take in part of the neighbours' states, so its weight in the filled states can be too high.", "The remaining notes are on the crystal's structure and ground state.", "The gap in r²SCAN+rVV10 is typically 20 to 30% too narrow, by our tests."], "caution": "Some of these results are doubtful; see the notes after them.", "values": {"filled_shells": {"K 3p": {"electrons_per_atom": 6.0, "centre_eV": -13.34, "lower_mark_eV": -13.4, "upper_mark_eV": -13.2}, "Cd 4d": {"electrons_per_atom": 10.0, "centre_eV": -8.02, "lower_mark_eV": -8.3, "upper_mark_eV": -7.7}, "S 3p": {"electrons_per_atom": 5.3, "centre_eV": -1.64, "lower_mark_eV": -3.7, "upper_mark_eV": -0.5}}, "shares_within_0.3_eV_of_the_valence_band_top_percent": {"S 3p": 94, "Sr 4d": 2, "Cd 4d": 1, "the rest": 3}, "shares_within_0.3_eV_of_the_conduction_band_bottom_percent": {"S 3p": 18, "Sr 4d": 4, "the rest": 78}, "shares_of_the_highest_filled_state_percent": {"S 3p": 95, "Cd 4d": 1, "the rest": 4}, "shares_of_the_lowest_empty_state_percent": {"S 3p": 13, "Sr 4d": 4, "the rest": 83}}, "structure": {"cell": {"a": 15.935, "b": 4.193, "c": 7.743, "beta": 110.49}, "sites": [["K", "4i", 0.121, 0, 0.5434], ["Sr", "2a", 0, 0, 0], ["Cd", "4i", 0.3287, 0, 0.0186], ["S", "4i", 0.2104, 0, 0.1913], ["S", "4i", 0.4807, 0, 0.2504]], "relaxed_in": "r²SCAN+rVV10", "starting_structure": "a calculated one from the Alexandria database"}, "ground_state": {"method": "r²SCAN+rVV10", "program": "our DFT code", "energy_above_hull_meV_per_atom": 32, "magnetic_order": "none"}, "notes_on_the_results": {"notes": ["The highest energy at which K 3p holds most of the states is −13.22 eV, and the next band begins 0.65 eV above that.", "The rest of the states lies in shells that aren't named, such as most elements' outer s, or in no orbital, as between the atoms. At the conduction-band bottom it is so large that the named shells are a poor description. Most metals' empty p shells aren't projected on, so their neighbours' counts and shares take in part of that weight."]}, "run_times": {"this_property": ["Our DFT code, r²SCAN+rVV10 single point with density of states, 2 runs (9 atoms, 144 k-points, 1,568-point k-mesh for the density of states): 44 to 51 s each on 16 vCPUs (Intel Xeon).", "Of these, the runs added for the analysis of the shells (methods run: r²SCAN+rVV10) used 12 vCPU-minutes.", "Of these, the runs added for the analysis of the band edges (methods run: r²SCAN+rVV10) used 14 vCPU-minutes.", "A calculation may also rest on runs that weren't added for it."]}}